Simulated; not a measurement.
{"formula": "KLa(SO4)2·H2O", "space_group": "P3_221", "property": "band gap under pressure", "method": {"name": "r²SCAN, from cells of slightly less and more volume with the shape and atoms relaxed, at 0 K", "program": "dft", "known_error": "In our tests of r²SCAN on nine mostly stiff crystals without moments, the gap's dE/d ln V was on average 1.0 eV from the measured one and its dE/dP 7 meV per GPa, though a soft crystal's error per GPa can be many times that."}, "notes": ["The remaining notes are on the crystal's structure and ground state.", "The gap in r²SCAN is typically 20 to 30% too narrow, by our tests."], "caution": "Some of these results are doubtful; see the notes after them.", "values": {"gap_slope_with_pressure_meV_per_GPa": 114, "gap_slope_with_log_volume_eV": -5.3, "least_direct_gap_slope_with_log_volume_eV": -5.25, "hydrostatic_bulk_modulus_GPa": 46.6}, "structure": {"cell": {"a": 7.206, "c": 13.243}, "sites": [["K", "3a", 0.4488, 0, "2/3"], ["La", "3b", 0.4364, 0, "1/6"], ["H", "6c", 0.041, 0.955, 0.4576], ["S", "6c", 0.0043, 0.4418, 0.592], ["O", "3b", 0.0819, 0, "1/6"], ["O", "6c", 0.1143, 0.6239, 0.6631], ["O", "6c", 0.1197, 0.3689, 0.0102], ["O", "6c", 0.1376, 0.6132, 0.143], ["O", "6c", 0.1601, 0.4138, 0.5305]], "relaxed_in": "r²SCAN", "starting_structure": "a calculated one from the Materials Project"}, "ground_state": {"method": "r²SCAN", "program": "dft", "energy_above_hull_meV_per_atom": 8, "band_gap_eV": 5.32, "magnetic_order": "none"}, "notes_on_the_results": {"notes": ["With 2% less and more volume (steps of 0.02 in ln V), and the shape and atoms relaxed, the pressure changes by +0.99 and −0.87 GPa, which is a bulk modulus of 46.6 GPa. Each 1% of volume changes a by 0.37% and c by 0.26%.", "The r²SCAN gap changes by +107 meV when squeezed and by −105 meV when stretched, so dE/d ln V is −5.30 eV and dE/dP is 113.6 meV per GPa.", "The least direct gap changes by +107 meV when squeezed and by −103 meV when stretched, so its dE/d ln V is −5.25 eV and its dE/dP is 112.6 meV per GPa.", "Its elastic constants didn't settle whether the structure is mechanically stable, and these results are for it with its symmetry kept."]}, "run_times": {"this_property": ["r²SCAN relaxation in a fixed cell, 5 runs (45 atoms, 75 k-points): from 27 s (2 steps) to 63 s (7 steps) on 16 vCPUs (AMD EPYC), summing to 3.4 min.", "r²SCAN single point with band energies, 3 runs (45 atoms, 36 k-points): from 17 s (bands at 14 k-points) to 19 s (bands at 15 k-points) on 16 vCPUs (AMD EPYC), summing to 54 s.", "Together these used 69 vCPU-minutes."]}}